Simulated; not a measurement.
{"material": "amorphous B₀.₆Si₀.₄N₁.₁₃ on 3C-SiC", "family": "amorphous insulators on silicon, germanium and other cubic channels", "design": {"channel": "3C-SiC", "host": "B", "guest": "Si", "share": 0.4, "nitrogen": 1}, "what": "one cell of amorphous B₀.₆Si₀.₄N₁.₁₃", "formula": "B40N76Si27", "method": "Quenched from the melt with the learned potential PET-MAD, which also gave the vibrations, and relaxed with its cell in r²SCAN (our DFT code). The gap with vibrations is from one snapshot, so its difference from the gap at rest is noisy. A gap is at Γ. It passes over one filled level for every 20 anions, and up to as many empty ones that are spread over fewer than ten atoms. The optical permittivity is from r²SCAN in VASP.", "check_against_measurements": {"summary": "This method failed its check, against internal photoemission from one group on 12 channels and photoemission from seven groups on silicon. Between channels, a change in the insulator's conduction edge over the channel's valence edge was 0.68 eV off (root mean square), where 0.5 was allowed and predicting no change gives 0.70. A change of insulator was 0.69 eV off for electrons, against 0.64, and 0.87 for holes, against 0.92. Without silica, both were about twice as far off as predicting no change. Against internal photoemission, the conduction edges of insulators other than silica lay 0.5 eV too low on silicon, on average, and 0.5 eV too high on germanium. Barriers for holes were 0.7 eV too high on average, and Al₂O₃'s and HfO₂'s on silicon 0.9 to 2.3 eV too high. Nine of the alloy channels weren't compared, SiGe among them. The channel's gap, which the barrier for electrons subtracts, is unchecked, as are the density, the permittivity and the bonds.", "properties": {}}, "caveats": ["By our own rule, a cell is partly crystallised if its cations' strongest Bragg peak is over half a perfect crystal's. Glassy ones have 0.15 to 0.4 of it, and some lie between.", "The hybrid's gaps of these glasses can miss those of real films by about 2 eV either way. Silica's is 9.9 eV against a measured 8.9 (Afanas'ev and Stesmans, 2000)."], "quench_ps": 13.8, "partly_crystallised": false, "density_g_cm3": 2.218, "optical_permittivity_zz": 3.477, "gap_ev": {"r2scan": 3.844, "hse06": 4.718, "dielectric_dependent_pbe0": 5.804, "dielectric_dependent_pbe0_with_vibrations": 5.452}, "cations": {"B": {"anions_around": 2.85, "median_bond_angstrom": 1.451}, "Si": {"anions_around": 4.0, "median_bond_angstrom": 1.737}}, "largest_force_left_ev_angstrom": 0.035, "structure_from_learned_potential": {"lattice_angstrom": [[11.919, 0.0, 0.0], [0.0, 11.919, 0.0], [0.0, 0.0, 11.919]], "sites_fractional": [["N", 0.5599, 0.4785, 0.2943], ["Si", 0.5236, 0.4914, 0.4359], ["N", 0.95, 0.0696, 0.9236], ["N", 0.5098, 0.2639, 0.7036], ["N", 0.8475, 0.7906, 0.8004], ["N", 0.6561, 0.3024, 0.1586], ["N", 0.7925, 0.8812, 0.4017], ["B", 0.1998, 0.7253, 0.6809], ["N", 0.3413, 0.2746, 0.5773], ["N", 0.0676, 0.7242, 0.4827], ["N", 0.2217, 0.3161, 0.893], ["Si", 0.3836, 0.7005, 0.1161], ["N", 0.3219, 0.662, 0.9771], ["Si", 0.2163, 0.0911, 0.6942], ["N", 0.2732, 0.6384, 0.1873], ["N", 0.1794, 0.884, 0.9783], ["Si", 0.8063, 0.5654, 0.4819], ["N", 0.7021, 0.1967, 0.7814], ["B", 0.5785, 0.2047, 0.7788], ["N", 0.3559, 0.4498, 0.9723], ["N", 0.9059, 0.6908, 0.1989], ["B", 0.3064, 0.1043, 0.3481], ["B", 0.6103, 0.0431, 0.3607], ["N", 0.4211, 0.2923, 0.2107], ["N", 0.0048, 0.2358, 0.0639], ["B", 0.3981, 0.918, 0.0408], ["Si", 0.6535, 0.1528, 0.1536], ["B", 0.1766, 0.4069, 0.8338], ["B", 0.0005, 0.3465, 0.0204], ["B", 0.4087, 0.3507, 0.5098], ["N", 0.5816, 0.9678, 0.4411], ["Si", 0.0404, 0.2875, 0.6809], ["B", 0.2073, 0.2019, 0.849], ["B", 0.4372, 0.2232, 0.1103], ["N", 0.1028, 0.4925, 0.466], ["N", 0.7094, 0.3213, 0.6308], ["N", 0.193, 0.8331, 0.6239], ["N", 0.4103, 0.8135, 0.3996], ["B", 0.9942, 0.9997, 0.222], ["N", 0.1008, 0.176, 0.7599], ["N", 0.3491, 0.0067, 0.3362], ["B", 0.6743, 0.0945, 0.8379], ["Si", 0.1173, 0.546, 0.7419], ["B", 0.2295, 0.6348, 0.2994], ["B", 0.7763, 0.3761, 0.556], ["Si", 0.8141, 0.9291, 0.7493], ["Si", 0.0585, 0.1106, 0.0117], ["N", 0.9909, 0.4891, 0.2459], ["N", 0.5036, 0.6652, 0.1897], ["N", 0.1835, 0.1183, 0.9464], ["N", 0.0973, 0.4045, 0.7401], ["B", 0.912, 0.8926, 0.4025], ["B", 0.2949, 0.5515, 0.932], ["N", 0.9031, 0.2424, 0.7214], ["B", 0.8415, 0.7681, 0.9245], ["B", 0.903, 0.1143, 0.3744], ["B", 0.5816, 0.3272, 0.6237], ["N", 0.4763, 0.6248, 0.4657], ["B", 0.7597, 0.8254, 0.0982], ["N", 0.6159, 0.8173, 0.2918], ["N", 0.6539, 0.1049, 0.2833], ["Si", 0.2442, 0.9945, 0.9158], ["Si", 0.3116, 0.3347, 0.3064], ["B", 0.0962, 0.437, 0.2559], ["N", 0.6009, 0.7833, 0.5047], ["N", 0.3813, 0.4064, 0.408], ["N", 0.743, 0.9981, 0.8558], ["Si", 0.4631, 0.1188, 0.9627], ["N", 0.7833, 0.115, 0.08], ["N", 0.3814, 0.0001, 0.9624], ["N", 0.8568, 0.3201, 0.1997], ["N", 0.2096, 0.523, 0.8519], ["Si", 0.1158, 0.8597, 0.5089], ["Si", 0.111, 0.8116, 0.3005], ["B", 0.1282, 0.9064, 0.0861], ["B", 0.9559, 0.6787, 0.4896], ["N", 0.3875, 0.24, 0.0006], ["N", 0.5229, 0.134, 0.0935], ["Si", 0.8243, 0.0127, 0.9758], ["B", 0.4482, 0.4672, 0.0327], ["N", 0.8793, 0.6633, 0.5879], ["Si", 0.1422, 0.6808, 0.1372], ["N", 0.0592, 0.0055, 0.1187], ["Si", 0.2031, 0.7441, 0.9356], ["B", 0.206, 0.8699, 0.7372], ["Si", 0.1631, 0.6134, 0.4954], ["B", 0.7785, 0.2539, 0.7104], ["N", 0.2064, 0.7624, 0.7958], ["N", 0.8197, 0.8624, 0.0001], ["N", 0.691, 0.7241, 0.1109], ["N", 0.9335, 0.0075, 0.7095], ["Si", 0.8935, 0.0088, 0.5707], ["B", 0.3244, 0.8977, 0.3749], ["B", 0.5378, 0.8444, 0.4055], ["Si", 0.2236, 0.2078, 0.5124], ["N", 0.9958, 0.608, 0.796], ["N", 0.0953, 0.6644, 0.0036], ["N", 0.9077, 0.6266, 0.3957], ["Si", 0.9035, 0.685, 0.7224], ["B", 0.0945, 0.3921, 0.501], ["Si", 0.9849, 0.586, 0.9451], ["N", 0.0955, 0.2856, 0.5434], ["B", 0.602, 0.741, 0.2009], ["N", 0.1947, 0.3927, 0.2494], ["B", 0.8951, 0.8078, 0.2222], ["N", 0.8482, 0.431, 0.4976], ["N", 0.5551, 0.1155, 0.8581], ["B", 0.7531, 0.3723, 0.1645], ["Si", 0.9648, 0.1205, 0.7873], ["N", 0.978, 0.8818, 0.2896], ["N", 0.1859, 0.6156, 0.6387], ["N", 0.2248, 0.9761, 0.7768], ["N", 0.3107, 0.1766, 0.7633], ["N", 0.1447, 0.8217, 0.1636], ["Si", 0.6887, 0.8922, 0.5078], ["N", 0.9903, 0.448, 0.9834], ["B", 0.3885, 0.6956, 0.4261], ["N", 0.2742, 0.6437, 0.4076], ["N", 0.7663, 0.9411, 0.6156], ["Si", 0.5412, 0.3686, 0.2064], ["B", 0.32, 0.3311, 0.9574], ["N", 0.796, 0.878, 0.199], ["N", 0.938, 0.1017, 0.2621], ["N", 0.5242, 0.3846, 0.5376], ["B", 0.5896, 0.6665, 0.4909], ["Si", 0.8924, 0.1931, 0.1516], ["Si", 0.8024, 0.63, 0.1103], ["N", 0.7912, 0.4922, 0.157], ["N", 0.9804, 0.9182, 0.499], ["N", 0.201, 0.0784, 0.5591], ["N", 0.8573, 0.6531, 0.9726], ["N", 0.1975, 0.8743, 0.3909], ["N", 0.8782, 0.118, 0.48], ["N", 0.6649, 0.5736, 0.4808], ["B", 0.8939, 0.437, 0.2022], ["N", 0.5312, 0.478, 0.102], ["B", 0.9718, 0.6138, 0.2859], ["B", 0.7291, 0.8616, 0.298], ["B", 0.3847, 0.2405, 0.6865], ["N", 0.2627, 0.2095, 0.3707], ["B", 0.534, 0.5522, 0.2034], ["N", 0.4014, 0.8378, 0.1103], ["N", 0.0981, 0.661, 0.2785]]}, "structure_after_r2scan": {"lattice_angstrom": [[11.6, -0.037, 0.18], [-0.037, 11.984, 0.038], [0.18, 0.038, 12.149]], "sites_fractional": [["N", 0.5627, 0.4795, 0.2955], ["Si", 0.5253, 0.4917, 0.4368], ["N", 0.9484, 0.0708, 0.9189], ["N", 0.5131, 0.2684, 0.7034], ["N", 0.8468, 0.7907, 0.8011], ["N", 0.6547, 0.3038, 0.1546], ["N", 0.7906, 0.8854, 0.4], ["B", 0.2029, 0.7237, 0.68], ["N", 0.3462, 0.2693, 0.5784], ["N", 0.0677, 0.7188, 0.491], ["N", 0.2241, 0.3133, 0.8908], ["Si", 0.3853, 0.6978, 0.1138], ["N", 0.3271, 0.6598, 0.9759], ["Si", 0.2224, 0.0878, 0.695], ["N", 0.2702, 0.6359, 0.1843], ["N", 0.178, 0.881, 0.9734], ["Si", 0.8044, 0.5629, 0.4815], ["N", 0.7048, 0.1956, 0.775], ["B", 0.5792, 0.2094, 0.7789], ["N", 0.3503, 0.4474, 0.9798], ["N", 0.9035, 0.6935, 0.2007], ["B", 0.3098, 0.1017, 0.3496], ["B", 0.6054, 0.0461, 0.363], ["N", 0.4182, 0.2932, 0.2139], ["N", 0.0068, 0.2348, 0.0591], ["B", 0.4014, 0.9166, 0.039], ["Si", 0.6498, 0.1542, 0.1568], ["B", 0.1835, 0.4051, 0.8322], ["B", 0.0012, 0.3457, 0.0174], ["B", 0.4129, 0.3465, 0.5103], ["N", 0.5784, 0.9692, 0.4427], ["Si", 0.0486, 0.2872, 0.6834], ["B", 0.2133, 0.1994, 0.8462], ["B", 0.4324, 0.2237, 0.1162], ["N", 0.098, 0.4916, 0.4733], ["N", 0.7163, 0.3226, 0.6285], ["N", 0.1896, 0.8315, 0.6256], ["N", 0.4083, 0.813, 0.3987], ["B", 0.9898, 0.0006, 0.2181], ["N", 0.1052, 0.1743, 0.7593], ["N", 0.3543, 0.0057, 0.3316], ["B", 0.674, 0.0984, 0.8376], ["Si", 0.1241, 0.5452, 0.7431], ["B", 0.2245, 0.6361, 0.2965], ["B", 0.7806, 0.3729, 0.5465], ["Si", 0.8101, 0.9283, 0.7487], ["Si", 0.0573, 0.1092, 0.0064], ["N", 0.9885, 0.4952, 0.2493], ["N", 0.501, 0.6651, 0.1957], ["N", 0.186, 0.1148, 0.9407], ["N", 0.1051, 0.4039, 0.7404], ["B", 0.9123, 0.8939, 0.4016], ["B", 0.2973, 0.5496, 0.9335], ["N", 0.908, 0.2429, 0.7202], ["B", 0.8401, 0.7704, 0.9244], ["B", 0.9013, 0.1152, 0.3718], ["B", 0.5867, 0.3284, 0.6214], ["N", 0.4718, 0.6241, 0.4634], ["B", 0.7586, 0.8289, 0.0997], ["N", 0.6135, 0.8205, 0.294], ["N", 0.6497, 0.111, 0.2866], ["Si", 0.2472, 0.9912, 0.9113], ["Si", 0.3103, 0.3323, 0.3138], ["B", 0.0925, 0.4389, 0.2643], ["N", 0.5977, 0.783, 0.5035], ["N", 0.3818, 0.4025, 0.412], ["N", 0.7378, 0.9987, 0.8563], ["Si", 0.4603, 0.1224, 0.9698], ["N", 0.7813, 0.1155, 0.0802], ["N", 0.3841, 0.9989, 0.9632], ["N", 0.8589, 0.3239, 0.1951], ["N", 0.2155, 0.5213, 0.851], ["Si", 0.115, 0.8536, 0.5094], ["Si", 0.1134, 0.8185, 0.295], ["B", 0.126, 0.9054, 0.0804], ["B", 0.9531, 0.6768, 0.494], ["N", 0.3818, 0.2407, 0.0099], ["N", 0.5184, 0.1335, 0.0982], ["Si", 0.8203, 0.0132, 0.9741], ["B", 0.4413, 0.4648, 0.042], ["N", 0.8759, 0.6523, 0.5928], ["Si", 0.1385, 0.683, 0.1364], ["N", 0.0541, 0.0039, 0.1125], ["Si", 0.2078, 0.7421, 0.9322], ["B", 0.2099, 0.8675, 0.7353], ["Si", 0.1644, 0.6106, 0.4985], ["B", 0.7832, 0.2547, 0.7061], ["N", 0.2126, 0.76, 0.7938], ["N", 0.8171, 0.8643, 0.9992], ["N", 0.6889, 0.7283, 0.1158], ["N", 0.9312, 0.0098, 0.7059], ["Si", 0.8932, 0.008, 0.5692], ["B", 0.3255, 0.8976, 0.3724], ["B", 0.5361, 0.8442, 0.405], ["Si", 0.2283, 0.2033, 0.5157], ["N", 0.997, 0.6067, 0.7969], ["N", 0.0955, 0.6641, 0.0036], ["N", 0.9032, 0.6339, 0.3983], ["Si", 0.902, 0.6818, 0.7233], ["B", 0.0966, 0.3897, 0.5037], ["Si", 0.9846, 0.5861, 0.9439], ["N", 0.1002, 0.2841, 0.5465], ["B", 0.5991, 0.7437, 0.2064], ["N", 0.1915, 0.3909, 0.26], ["B", 0.8946, 0.8103, 0.2219], ["N", 0.8453, 0.4276, 0.4774], ["N", 0.5546, 0.128, 0.8644], ["B", 0.7532, 0.3744, 0.1603], ["Si", 0.9648, 0.1198, 0.7846], ["N", 0.9774, 0.885, 0.2886], ["N", 0.1948, 0.6142, 0.6383], ["N", 0.2319, 0.9722, 0.7748], ["N", 0.3171, 0.1738, 0.7631], ["N", 0.1474, 0.8247, 0.1594], ["Si", 0.6849, 0.893, 0.5084], ["N", 0.9891, 0.4478, 0.9831], ["B", 0.3856, 0.6947, 0.4214], ["N", 0.2714, 0.6425, 0.4012], ["N", 0.7623, 0.9381, 0.6164], ["Si", 0.54, 0.372, 0.208], ["B", 0.3159, 0.3298, 0.9626], ["N", 0.7973, 0.8818, 0.1968], ["N", 0.9364, 0.1031, 0.2596], ["N", 0.5296, 0.3835, 0.5355], ["B", 0.5852, 0.667, 0.491], ["Si", 0.8919, 0.1947, 0.1507], ["Si", 0.8006, 0.6331, 0.1117], ["N", 0.7905, 0.4945, 0.155], ["N", 0.9792, 0.915, 0.4978], ["N", 0.2061, 0.0749, 0.5632], ["N", 0.8561, 0.6566, 0.9741], ["N", 0.1962, 0.8754, 0.3894], ["N", 0.8792, 0.1143, 0.4769], ["N", 0.6607, 0.5732, 0.4833], ["B", 0.8937, 0.4416, 0.2023], ["N", 0.526, 0.4817, 0.1069], ["B", 0.9682, 0.6195, 0.2891], ["B", 0.729, 0.866, 0.298], ["B", 0.3893, 0.2399, 0.6857], ["N", 0.2643, 0.2051, 0.3753], ["B", 0.5316, 0.5528, 0.2083], ["N", 0.4038, 0.8346, 0.1051], ["N", 0.0952, 0.6682, 0.2795]]}, "run_times": ["r²SCAN and HSE06 on the channel's crystal in our DFT code (8 atoms): 9 s on 16 vCPUs (AMD EPYC).", "melt, quench and vibrations of the glass with PET-MAD, 6 runs (143 atoms): 1,501 to 4,120 s each on 4 vCPUs (AMD EPYC, Intel Xeon).", "r²SCAN relaxation of the glass in our DFT code, 4 runs (143 atoms): 183 to 341 s each on 16 vCPUs (Intel Xeon).", "levels of the glass in our DFT code, once with HSE06 and twice with dielectric-dependent PBE0, 4 runs (143 atoms): 163 to 369 s each on 16 vCPUs (AMD EPYC, Intel Xeon).", "r²SCAN relaxation of the glass in our DFT code, with no result, 2 runs: 175 to 1,071 s each on 16 vCPUs (AMD EPYC, Intel Xeon).", "melt and quench of the insulator on the channel with PET-MAD, 10 runs (267 atoms): 775 to 1,856 s each on 16 vCPUs (AMD EPYC, Intel Xeon).", "r²SCAN relaxation of the stack in our DFT code, 10 runs (267 atoms): 91 to 273 s each on 16 vCPUs (AMD EPYC, Intel Xeon)."]}